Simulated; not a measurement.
{"formula": "RbSr3Cu4Cl12", "space_group": "R32", "property": "Bader charges", "method": {"name": "r²SCAN+U+rVV10 (U = 3 eV on Cu), with Bader's analysis of the density", "program": "our DFT code", "known_error": "In our tests on over 100 crystals, our DFT code's and VASP's mean charges of an element differed by 0.01 e in the median, and by about 0.3 e at most, in perchlorates, where our DFT code's match a calculation with all the electrons."}, "notes": ["Sites are numbered by element in the order of the structure's list, and are given only where an element's atoms differ by 0.05 e or more.", "A Bader charge is not an oxidation state: in a salt it's usually smaller, and in an alloy it also counts how the atoms share the space.", "Our own script averages the atoms' charges, and gives any maximum of the density on a bond between two like atoms of a non-metal or metalloid to those atoms.", "Electrons between the atoms, as in an electride, count as an atom's unless the density has a maximum there.", "The remaining notes are on the crystal's structure and ground state.", "r²SCAN+U+rVV10 can choose the wrong magnetic order, or give one to a crystal that really has none."], "caution": "The crystal's structure or ground state is in some doubt; see the notes after the results.", "structure": {"cell": {"a": 14.366, "c": 10.372}, "sites": [["Rb", "3a", 0, 0, 0], ["Sr", "9d", 0.5516, 0, 0], ["Cu", "3b", 0, 0, 0.5], ["Cu", "9e", 0.4355, 0, 0.5], ["Cl", "9e", 0.594, 0, 0.5], ["Cl", "9e", 0.846, 0, 0.5], ["Cl", "18f", 0.0326, 0.2015, 0.1819]], "relaxed_in": "r²SCAN+U+rVV10 (U = 3 eV on Cu)", "starting_structure": "a calculated one from the Alexandria database"}, "values": {"mean_charges_e": {"Rb": 0.89, "Sr": 1.63, "Cu": 0.72, "Cl": -0.72}, "charges_of_unlike_sites_e": {"Cu1": 0.66, "Cu2": 0.74}, "mean_basin_volumes_Å3": {"Rb": 29.5, "Sr": 19.0, "Cu": 18.7, "Cl": 36.1}}, "ground_state": {"method": "r²SCAN+U+rVV10", "program": "our DFT code", "energy_above_hull_meV_per_atom": 129, "magnetic_order": "ferromagnetic", "kind_of_order_is_decided_in_this_method": false}, "notes_on_the_results": {"notes": ["The basins leave out 4% of the cell, where the density is under 0.001 electrons per bohr³.", "The remaining notes are on the crystal's structure and ground state.", "The magnetic order is undecided, since the lowest states are too close to rank with confidence.", "The ground state's Fermi level lies less than 0.1 eV below a gap of about 3.6 eV, with 1 hole between them for every 20 atoms. A functional without exact exchange, or a high symmetry, can spread out a carrier that the real crystal traps.", "The crystal comes out as a metal with its U, which suits insulators: a U favours moments, and an order of charges or orbitals that would open a gap can be missed."]}, "run_times": {"this_property": ["Our DFT code, r²SCAN+U+rVV10 single point with Bader charges (20 atoms, 6×6×6 k-mesh, spin-polarised): 3.6 min on 16 vCPUs (Intel Xeon)."]}}